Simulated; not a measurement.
{"formula": "TiV4Fe5", "space_group": "P4/mmm", "property": "plasma frequency and Fermi velocity", "method": {"name": "r²SCAN", "program": "The DFT code and BoltzTraP2 26.3.1", "known_error": "In our tests on 28 metals, its plasma frequencies missed the measured ones by 13% in the median and were mostly too high, most of all in the magnets Fe and FeSn, at 1.7 and 2.6 times the measured."}, "notes": ["BoltzTraP2 interpolated the bands from 2640 irreducible k-points. The sums over the Fermi surface are at 300 K, without spin–orbit coupling. The plasma frequency is Drude's, unscreened. All electrons are taken to have one mean free path λ, which isn't calculated. Correlations that make electrons heavier are left out.", "These are the figures of the magnetic order that is given, and can change much with that order.", "The remaining notes are on the crystal's structure and ground state.", "r²SCAN puts the magnetic metals Cr, Fe and Co too low in energy beside many of their compounds, so one that has been made can seem unstable, most of all where that element is among its competing phases.", "r²SCAN can give a metal moments that are too large, or that the real one lacks, and can choose the wrong order."], "structure": {"cell": {"a": 2.947, "c": 14.772}, "sites": [["Ti", "1a", 0, 0, 0], ["V", "2g", 0, 0, 0.2022], ["V", "2g", 0, 0, 0.401], ["Fe", "1d", 0.5, 0.5, 0.5], ["Fe", "2h", 0.5, 0.5, 0.107], ["Fe", "2h", 0.5, 0.5, 0.3027]], "relaxed_in": "r²SCAN", "starting_structure": "a calculated one from the Alexandria database"}, "values": {"plasma_frequency_eV": 4.47, "rms_fermi_velocity_1e5_m_per_s": 3.59, "resistivity_times_mean_free_path_1e-16_ohm_m2": 9.56, "lowest_plasma_frequency_eV": 4.25, "highest_plasma_frequency_eV": 4.58, "resistivity_times_mean_free_path_along_best_axis_1e-16_ohm_m2": 8.9, "resistivity_times_mean_free_path_along_worst_axis_1e-16_ohm_m2": 11.2, "spin_polarisation_of_current_percent": 56}, "ground_state": {"method": "r²SCAN", "program": "dft", "energy_above_hull_meV_per_atom": 45, "magnetic_order": "ferrimagnetic"}, "notes_on_the_results": {"notes": ["The plasma frequency is 4.58 eV in the ab plane and 4.25 along c, with a root mean square of 4.47.", "The resistivity times λ is 8.90 × 10⁻¹⁶ Ω m² in the ab plane and 11.2 along c, with a harmonic mean of 9.56.", "The mean plasma frequency is 3.95 eV for the majority spin and 2.09 eV for the minority spin, which add in squares. In these sums the two spins have 0.46 and 0.30 states per eV and atom, with root-mean-square velocities of 4.07 and 2.67 × 10⁵ m/s. With one relaxation time, the current's spin polarisation is 56%, in favour of the majority spin."]}, "run_times": {"this_property": ["r²SCAN single point with band energies, 15 runs (10 atoms, 676 k-points, spin-polarised): from 14 s (bands at 77 k-points) to 37 s (bands at 320 k-points) on 16 vCPUs, summing to 6.3 min.", "BoltzTraP2, band interpolation and Boltzmann transport, 5 runs (10 atoms, 20 bands): from 8 s (429 irreducible k-points) to 72 s (2,640 irreducible k-points) on 4 vCPUs (AMD EPYC), summing to 1.9 min.", "Together these used 1.8 vCPU-hours."]}}